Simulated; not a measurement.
{"formula": "Fe3Sn2", "space_group": "R-3m", "property": "relaxed structure and ground state", "method": {"name": "PBE+D3", "program": "dft", "in_general": "The crystal is relaxed with density functional theory in a plane-wave PAW code, using PBE+D3, with spin. That is PBE, a GGA functional, with the D3(BJ) correction for dispersion forces. DFT starts from a learned potential's guess (PET-MAD or PET-OMat) where that lies near the starting structure, and from the starting structure too where the guess goes far. A few collinear magnetic orders are tried wherever a moment survives, and the relaxation keeps the starting symmetry unless such an order lowers it. All this is at 0 K, for perfectly ordered crystals, without zero-point energy, spin–orbit coupling or a Hubbard U."}, "structure": {"cell": {"a": 5.271, "c": 19.494}, "sites": [["Fe", "18h", 0.1611, 0.8389, 0.4474], ["Sn", "6c", 0, 0, 0.102], ["Sn", "6c", 0, 0, 0.3312]], "relaxed_in": "PBE+D3", "starting_structure": "a calculated one from the Materials Project", "before_relaxation": {"space_group": "R-3m", "cell": {"a": 5.327, "c": 20.003}, "sites": [["Fe", "18h", 0.1595, 0.8405, 0.4469], ["Sn", "6c", 0, 0, 0.1046], ["Sn", "6c", 0, 0, 0.3303]]}}, "values": {"volume_Å3_per_atom": 15.64, "density_g_per_cm3": 8.6, "formation_energy_eV_per_atom": -0.033, "band_gap_eV": 0.0, "magnetic_order": "ferromagnetic", "net_spin_moment_μB_per_formula_unit": 6.09, "largest_atomic_spin_moment_μB": 2.12}, "notes_on_the_results": {"notes": ["Relaxed Fe₃Sn₂: space group R-3m, 10 atoms in the primitive cell, 15.64 Å³ per atom, 8.60 g/cm³", "Neighbours: Fe has 6 Fe (2 at 2.52, 2 at 2.55 and 2 at 2.72 Å) and 5 Sn at 2.65 to 2.77 Å. Sn1 has 9 Fe (6 at 2.65 and 3 at 2.77 Å). Sn2 has 6 Fe (3 at 2.69 and 3 at 2.70 Å) and 3 Sn at 3.04 Å.", "Formation energy: −0.033 eV per atom, from ferromagnetic bcc Fe (space group Im-3m) and white Sn (space group I4_1/amd; PBE+D3 puts this form 49 meV per atom lower than grey Sn).", "Magnetism: ferromagnetic, with a net moment of 6.09 μB per formula unit (μ₀M = 0.908 T). The moments within atomic spheres, whose radii are about 0.4 of each atom's shortest bond and so grow with it, are Fe 2.12, Sn1 −0.08, Sn2 −0.06 μB.", "This is the lowest state found from 16 collinear starts. On the structure relaxed from parallel spins, rougher runs with fewer k-points give the states these energies in meV per Fe, by the share of Fe–Fe pairs that are opposed: parallel, 0; none at 2.52 Å, none at 2.72 Å and all at 4.45 Å, +15.4; none at 2.52 Å, 2/3 at 2.72 Å and 1/3 at 4.45 Å, +88; none at 2.52 Å, 2/3 at 2.72 Å and 2/3 at 4.45 Å, +98; all at 2.52 Å, none at 2.72 Å and none at 4.45 Å, +122. With each relaxed and with the full k-points, the best other state lies 14.9 meV per Fe higher. The list leaves out further states, from +126 up.", "Band gap (PBE+D3): none, so it is a metal. The density of states at the Fermi level, averaged over about 0.1 eV, is 0.44 per eV per atom. Its spin polarisation is 44%, in favour of the majority spin."]}, "run_times": {"this_calculation": ["PBE+D3 single point, 16 runs: from 8 s (10 atoms, 245 k-points, light settings) to 54 s (10 atoms, 196 k-points, spin-polarised, light settings) on 4 vCPUs, summing to 4.3 min.", "PBE+D3 single point, 5 runs (20 atoms, spin-polarised): from 7 s (128 k-points, light settings) to 21 s (392 k-points) on 16 vCPUs, summing to 70 s.", "PBE+D3 relaxation, 3 runs (spin-polarised): from 9 s (20 atoms, 144 k-points, 4 steps) to 23 s (10 atoms, 245 k-points, 7 steps) on 16 vCPUs, summing to 42 s.", "PBE+D3 single point, with its SCF unconverged (10 atoms, 245 k-points, spin-polarised, light settings): 4.2 min on 4 vCPUs (Intel Xeon).", "PBE+D3 single point (10 atoms, 245 k-points, spin-polarised, light settings): 57 s on 16 vCPUs (AMD EPYC).", "PBE+D3 single point with band energies (10 atoms, 784 k-points, bands at 165 k-points, spin-polarised): 13 s on 16 vCPUs (AMD EPYC).", "s-dftd3, D3 dispersion energies at several volumes (10 atoms): 1 s on 4 vCPUs (Intel Xeon).", "Together these used 83 vCPU-minutes."]}}